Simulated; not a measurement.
{"material": "amorphous SiO₂/largely crystalline HfO₂ with an oxide layer of 75% B and 25% Hg", "family": "dipole layers between amorphous silica and largely crystalline hafnia", "design": {"dopant": "Hg", "codopant": "B", "share": 75}, "added_cations_1e14_per_cm2": {"B": 5.44, "Hg": 1.81}, "method": "Learned potentials made this structure. NEP89 quenched the two films, and PET-MAD relaxed them, and then, with every mass set to 25 u, melted the middle of the stack at 5000 K, held it at 3200 K for 4.5 ps, cooled it to 1400 K in 9 ps and then to 100 K, and relaxed it. r²SCAN at 500 eV (PAW, Γ point, dipole correction) then relaxed it for up to 12 steps, towards 0.12 eV/Å. Atoms tagged 0 stayed where the potentials put them, and those tagged 2 moved as one body. The undoped stacks' and crystalline oxides' values were calculated beforehand in the DFT code, with the same PAW files. A threshold shift is the vacuum step of a blank, which is the same stack with a layer of HfO₂, less this stack's.", "check_against_measurements": "This method missed its check: for six elements, differences between mean shifts were 0.32 V off, where 0.25 was allowed and predicting no change gives 0.44. That supports a large change's direction, and not its size. The other quantities are unchecked. No measured shift was compared for B. No measured shift was compared for Hg.", "limits": "There is no silicon channel, gate metal or fixed charge, and the layer was put at the interface by hand. The potentials have no explicit long-range electrostatics. PET-MAD's energies favour large dipoles more than r²SCAN's do, so it probably exaggerates differences between layers. The slab's free faces can set its gap. The melt's height is fixed by an assumed volume for each oxide, which the added thickness mostly repeats.", "note": "This is one small glass. Its step scatters from glass to glass by 0.6 to 1.2 V, depending on the layer, so only the mean of many is a prediction. A state's shares are as the DFT code divides it among the atoms, and another division would give other shares.", "zero_of_the_shifts": "The blank only adds HfO₂ to HfO₂, which should shift nothing, yet its vacuum step lies 0.26 ± 0.05 V from that of the stack with no layer, for an unknown cause. So the zero of these shifts is unsure by about that much, and those from the blank were mostly more negative than the measured ones.", "threshold_shift_of_all_cells_V": {"mean": -0.563, "standard_error": 0.1, "cells": 96, "mean_from_the_stack_with_no_layer": -0.303}, "left_out_of_the_mean_because": "the gap was under 0.2 eV", "r2SCAN": {"vacuum_step_hafnia_less_silica_eV": -0.555, "slab_gap_eV": 0.015, "highest_filled_state_shares": {"O": 0.9, "Si": 0.0, "Hf": 0.04, "B": 0.0, "Hg": 0.06}, "lowest_empty_state_shares": {"O": 0.58, "Si": 0.01, "Hf": 0.02, "B": 0.01, "Hg": 0.38}, "threshold_shift_V": -0.241, "largest_force_left_eV_per_angstrom": 0.148, "dopants": {"B": {"effective_coordination_number": 2.96, "oxygen_bond_angstrom": 1.371, "share_of_its_oxygens_on_Si": 0.25, "share_of_its_oxygens_on_Hf": 0.69}, "Hg": {"effective_coordination_number": 3.31, "oxygen_bond_angstrom": 2.444, "share_of_its_oxygens_on_Si": 0.5, "share_of_its_oxygens_on_Hf": 0.62}}, "Si_O_Si_bridges": 43, "oxygens_on_one_Si": 10, "O_O_bonds": 0}, "structure_from_the_learned_potentials": {"cell_angstrom": [10.5, 10.5, 29.0], "elements": "O Si O O Si O O O Si O O O Si Si O O Si O O Si Si Si O O O O O O O Si Si O O Si O Si Si O Si O O O O O O O Si O O Si O Si O Si O Si O O O Si O O O Si O O Si Si O O O O O O Hf O O Hf O Hf O Hf O O Hf O O O O O O Hf O O Hf Hf O O Hf O Hf O O O O O O Hf Hf Hf O Hf O Hf Hf O Hf O O O O Hf O O O Hf Hf O O Hf O O O Hf O O Hf O O O Hf O O O O B B B O B O O Hg B O O O O Hg O B O O", "tags": "1110100111100111100000000110110111001101000010001111101001101001000010112221222212112121221121211111221121111122211211221122122112221211122212211111111111111111111", "positions_angstrom": [[10.312, 7.816, 12.529], [0.186, 9.242, 11.858], [6.021, 6.229, 9.331], [5.727, 4.44, 7.494], [3.316, 8.158, 14.272], [9.86, 3.636, 6.094], [4.069, 10.345, 7.832], [0.08, 0.03, 19.949], [3.762, 2.159, 11.545], [6.826, 3.706, 9.731], [3.879, 6.924, 15.133], [3.89, 1.062, 5.49], [5.192, 7.603, 6.278], [6.47, 10.476, 10.659], [1.001, 4.417, 9.874], [3.336, 5.593, 9.097], [1.717, 5.758, 9.339], [2.062, 2.992, 5.843], [9.553, 6.292, 6.252], [6.739, 4.906, 8.651], [4.602, 10.347, 6.287], [10.162, 10.208, 6.72], [0.714, 2.523, 8.03], [4.682, 3.587, 5.406], [3.867, 2.398, 7.749], [7.535, 10.104, 15.763], [3.521, 1.068, 12.747], [0.279, 1.008, 5.922], [8.928, 2.316, 9.35], [8.603, 8.799, 9.584], [3.622, 2.554, 6.129], [1.756, 9.229, 11.381], [5.433, 10.064, 11.831], [1.12, 9.767, 15.954], [6.201, 0.14, 6.455], [4.479, 6.776, 9.122], [2.633, 7.864, 11.258], [0.702, 1.788, 10.409], [4.22, 1.172, 8.774], [3.4, 1.395, 10.118], [7.399, 4.626, 5.518], [4.439, 8.884, 5.58], [8.222, 4.952, 7.965], [5.248, 6.187, 5.483], [5.697, 0.713, 9.406], [1.017, 6.368, 7.959], [5.783, 4.693, 5.901], [9.318, 7.638, 8.588], [8.505, 4.423, 17.779], [1.144, 3.257, 11.042], [4.366, 9.382, 14.102], [4.795, 0.172, 13.216], [10.415, 10.46, 12.861], [8.778, 4.847, 6.418], [7.324, 8.939, 10.705], [7.301, 9.563, 6.958], [8.658, 9.953, 6.179], [2.676, 3.337, 11.543], [3.062, 7.515, 12.779], [10.303, 7.266, 7.343], [7.513, 1.139, 11.057], [10.142, 0.188, 8.274], [4.367, 7.405, 7.648], [7.845, 2.68, 10.547], [7.586, 9.566, 8.56], [0.325, 8.695, 6.69], [10.347, 1.604, 9.041], [0.586, 2.57, 6.415], [8.234, 3.509, 11.858], [6.732, 8.081, 6.555], [9.803, 9.376, 10.488], [4.003, 7.817, 10.304], [8.727, 9.476, 21.58], [5.227, 6.754, 21.779], [1.728, 8.228, 23.165], [8.218, 8.353, 18.269], [3.469, 1.832, 23.588], [10.474, 0.391, 22.058], [5.22, 4.224, 21.582], [10.474, 5.64, 22.066], [5.419, 5.139, 14.889], [5.23, 8.227, 23.169], [7.677, 6.508, 16.568], [10.273, 8.984, 16.341], [6.975, 0.39, 22.066], [1.922, 10.243, 17.327], [6.973, 1.829, 23.594], [1.87, 6.091, 18.396], [10.477, 9.523, 23.532], [1.725, 6.753, 21.777], [10.336, 6.291, 17.365], [7.39, 1.468, 15.098], [1.724, 1.504, 21.773], [9.244, 1.582, 14.13], [8.721, 2.976, 23.17], [1.821, 9.458, 19.452], [3.123, 0.418, 19.714], [9.86, 5.427, 19.801], [3.439, 1.323, 17.791], [7.03, 5.648, 19.869], [1.722, 2.975, 23.166], [6.98, 9.523, 23.542], [6.805, 2.508, 16.705], [5.232, 2.757, 11.659], [3.477, 7.083, 23.588], [4.633, 2.547, 18.862], [3.172, 4.724, 15.626], [5.354, 4.329, 19.411], [9.405, 3.868, 13.642], [8.462, 6.356, 18.569], [10.474, 1.828, 23.59], [3.475, 5.64, 22.064], [8.726, 6.754, 21.778], [0.411, 4.223, 17.254], [8.416, 8.417, 16.061], [8.724, 1.506, 21.776], [8.938, 3.566, 19.595], [5.041, 0.31, 17.527], [3.479, 9.526, 23.54], [10.478, 7.081, 23.593], [10.486, 2.903, 18.656], [6.468, 1.367, 18.426], [5.232, 9.474, 21.584], [5.225, 1.502, 21.78], [6.982, 0.133, 20.005], [8.728, 8.227, 23.166], [6.974, 5.639, 22.067], [7.002, 2.98, 19.614], [3.068, 7.859, 19.425], [3.474, 0.39, 22.063], [6.965, 4.272, 23.543], [1.731, 9.475, 21.579], [3.936, 2.388, 16.023], [5.221, 2.978, 23.168], [8.438, 0.875, 18.112], [2.222, 3.279, 17.228], [8.752, 9.938, 19.359], [8.716, 4.226, 21.585], [6.979, 7.08, 23.594], [1.722, 4.224, 21.583], [6.905, 4.596, 16.238], [10.467, 4.272, 23.539], [3.47, 4.275, 23.54], [0.343, 3.482, 12.38], [1.612, 6.829, 10.55], [4.167, 5.576, 15.212], [2.921, 6.541, 19.225], [0.717, 6.865, 18.252], [9.375, 5.838, 13.443], [3.172, 3.463, 16.219], [5.894, 1.054, 13.96], [10.288, 3.877, 15.483], [5.999, 4.473, 12.64], [9.424, 7.181, 13.39], [7.559, 3.585, 14.535], [8.57, 7.947, 14.131], [2.02, 8.769, 15.02], [0.416, 7.988, 18.926], [6.517, 7.081, 12.248], [3.686, 5.566, 19.841], [10.287, 0.693, 14.014], [0.68, 0.557, 15.053], [5.516, 4.927, 17.582]]}, "structure_after_r2SCAN": {"cell_angstrom": [10.5, 10.5, 29.0], "elements": "O Si O O Si O O O Si O O O Si Si O O Si O O Si Si Si O O O O O O O Si Si O O Si O Si Si O Si O O O O O O O Si O O Si O Si O Si O Si O O O Si O O O Si O O Si Si O O O O O O Hf O O Hf O Hf O Hf O O Hf O O O O O O Hf O O Hf Hf O O Hf O Hf O O O O O O Hf Hf Hf O Hf O Hf Hf O Hf O O O O Hf O O O Hf Hf O O Hf O O O Hf O O Hf O O O Hf O O O O B B B O B O O Hg B O O O O Hg O B O O", "tags": "1110100111100111100000000110110111001101000010001111101001101001000010112221222212112121221121211111221121111122211211221122122112221211122212211111111111111111111", "positions_angstrom": [[10.325, 7.995, 12.647], [0.189, 9.342, 11.817], [6.018, 6.217, 9.358], [5.727, 4.44, 7.494], [3.305, 8.249, 14.196], [9.86, 3.636, 6.094], [4.069, 10.345, 7.832], [-0.288, 0.227, 19.596], [3.673, 2.08, 11.496], [6.785, 3.668, 9.685], [3.774, 7.038, 15.133], [3.89, 1.062, 5.49], [5.192, 7.603, 6.278], [6.486, 10.455, 10.616], [1.006, 4.438, 9.858], [3.336, 5.598, 9.123], [1.717, 5.782, 9.333], [2.062, 2.992, 5.843], [9.553, 6.292, 6.252], [6.739, 4.906, 8.651], [4.602, 10.347, 6.287], [10.162, 10.208, 6.72], [0.714, 2.523, 8.03], [4.682, 3.587, 5.406], [3.867, 2.398, 7.749], [7.574, 10.301, 15.794], [3.486, 1.0, 12.709], [0.279, 1.008, 5.922], [8.924, 2.321, 9.321], [8.599, 8.781, 9.569], [3.622, 2.554, 6.129], [1.76, 9.279, 11.356], [5.434, 10.051, 11.774], [0.992, 9.906, 15.653], [6.201, 0.14, 6.455], [4.479, 6.776, 9.122], [2.63, 7.908, 11.213], [0.673, 1.806, 10.422], [4.22, 1.172, 8.774], [3.328, 1.318, 10.084], [7.399, 4.626, 5.518], [4.439, 8.884, 5.58], [8.222, 4.952, 7.965], [5.248, 6.187, 5.483], [5.698, 0.731, 9.396], [1.017, 6.368, 7.959], [5.783, 4.693, 5.901], [9.318, 7.638, 8.588], [8.161, 4.552, 17.566], [1.108, 3.286, 11.02], [4.469, 9.368, 14.058], [4.806, 0.165, 13.148], [10.333, 10.647, 12.673], [8.778, 4.847, 6.418], [7.325, 8.903, 10.694], [7.301, 9.563, 6.958], [8.658, 9.953, 6.179], [2.631, 3.291, 11.554], [3.089, 7.556, 12.726], [10.303, 7.266, 7.343], [7.527, 1.123, 11.022], [10.142, 0.188, 8.274], [4.367, 7.405, 7.648], [7.819, 2.664, 10.489], [7.586, 9.566, 8.56], [0.325, 8.695, 6.69], [10.347, 1.604, 9.041], [0.586, 2.57, 6.415], [8.14, 3.553, 11.793], [6.732, 8.081, 6.555], [9.806, 9.352, 10.457], [4.004, 7.842, 10.28], [8.326, 9.658, 21.206], [4.826, 6.936, 21.405], [1.327, 8.41, 22.791], [7.977, 8.547, 17.999], [3.068, 2.014, 23.215], [10.073, 0.573, 21.685], [4.819, 4.406, 21.208], [10.073, 5.822, 21.692], [5.265, 5.291, 14.536], [4.828, 8.409, 22.795], [7.35, 6.655, 16.347], [10.152, 9.059, 15.877], [6.574, 0.572, 21.692], [1.626, 10.397, 17.085], [6.572, 2.011, 23.22], [1.463, 6.338, 17.961], [10.076, 9.705, 23.158], [1.324, 6.935, 21.403], [9.888, 6.609, 17.019], [7.348, 1.593, 14.975], [1.323, 1.686, 21.399], [9.171, 1.76, 13.975], [8.32, 3.158, 22.796], [1.48, 9.653, 19.125], [2.767, 0.622, 19.43], [9.57, 5.51, 19.425], [3.018, 1.558, 17.498], [6.561, 5.918, 19.516], [1.32, 3.157, 22.792], [6.579, 9.705, 23.168], [6.538, 2.606, 16.487], [5.162, 2.667, 11.538], [3.076, 7.266, 23.215], [4.221, 2.767, 18.566], [2.98, 4.819, 15.178], [4.939, 4.589, 19.057], [9.322, 4.02, 13.549], [8.111, 6.496, 18.379], [10.072, 2.011, 23.216], [3.074, 5.822, 21.69], [8.325, 6.936, 21.404], [0.2, 4.537, 17.183], [8.28, 8.487, 15.894], [8.323, 1.688, 21.403], [8.562, 3.471, 19.269], [4.63, 0.551, 17.25], [3.078, 9.708, 23.166], [10.077, 7.263, 23.219], [10.289, 3.081, 18.394], [5.982, 1.638, 18.22], [4.831, 9.656, 21.21], [4.824, 1.684, 21.406], [6.521, 0.233, 19.617], [8.327, 8.409, 22.793], [6.573, 5.821, 21.693], [6.529, 3.262, 19.361], [2.716, 8.057, 19.005], [3.073, 0.572, 21.689], [6.564, 4.454, 23.169], [1.33, 9.657, 21.205], [3.45, 2.443, 15.633], [4.82, 3.16, 22.794], [8.157, 1.5, 18.321], [1.999, 3.602, 16.967], [8.386, 10.164, 19.094], [8.314, 4.408, 21.211], [6.578, 7.262, 23.22], [1.32, 4.406, 21.209], [6.695, 4.72, 16.048], [10.066, 4.454, 23.166], [3.069, 4.457, 23.166], [0.275, 3.59, 12.327], [1.595, 6.866, 10.539], [3.996, 5.691, 14.966], [2.524, 6.75, 18.82], [0.306, 7.148, 17.881], [9.179, 5.988, 13.191], [2.85, 3.614, 15.857], [5.894, 1.098, 13.844], [10.131, 4.158, 15.37], [5.838, 4.323, 12.592], [9.278, 7.327, 13.23], [7.442, 3.723, 14.395], [8.252, 8.062, 13.844], [2.009, 8.975, 14.801], [0.054, 8.21, 18.648], [6.503, 7.13, 12.492], [3.239, 5.758, 19.451], [10.22, 0.887, 13.813], [0.629, 0.757, 14.829], [5.12, 5.025, 17.164]]}, "run_times": ["melt and quench of 2 cells with the learned potential PET-MAD, 64 runs (163 atoms): 2,008 to 6,392 s each on 4 vCPUs (AMD EPYC, Intel Xeon).", "r²SCAN relaxation, 120 runs (163 atoms): 135 to 1,587 s each on 16 vCPUs (AMD EPYC, Intel Xeon).", "HSE06 single point, 3 runs (163 atoms): 745 to 1,022 s each on 16 vCPUs (Intel Xeon)."]}